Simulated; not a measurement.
{"formula": "RbZnRuCl6", "space_group": "P312", "property": "effective masses", "method": {"name": "r²SCAN+rVV10 without spin–orbit coupling or phonons, as the bare bands' conductivity masses, averaged over each edge's carriers at 300 K", "program": "The DFT code and BoltzTraP2 26.3.1"}, "notes": ["A carrier's mass is the harmonic mean over directions.", "The distance to the next band is the least at one k-point, among the states within 0.1 eV of the edge.", "The masses are averaged over magnetic domains.", "A density-of-states mass is that of one band with both spins which would hold as many carriers.", "The moments are held in their order, which a real crystal may have lost at 300 K. Another order, even of nearly the same energy, can halve or double a heavy mass.", "Values are capped at 50 mₑ. A heavier mass is only rough, and the interpolation's noise can make it far too light.", "The calculated cell is nearly 2 copies of a smaller one. That folds the bands, so the next band can be the same one, brought from another wavevector.", "The remaining notes are on the crystal's structure and ground state.", "Without a U, the gap in r²SCAN+rVV10 of a compound with moments on an open d shell can be several times too narrow.", "r²SCAN+rVV10 can choose the wrong magnetic order, or give one to a crystal that really has none."], "caution": "Some of these results are doubtful; see the notes after them.", "values": {"electron_mass_mₑ": 20, "electron_masses_by_direction_mₑ": {"in the ab plane": 16, "along c": "over 50"}, "electron_density_of_states_mass_mₑ": 9.2, "effective_density_of_conduction_states_at_300_K_per_cm3": 7e+20, "distance_to_the_next_conduction_band_of_its_spin_eV": 0.0, "distance_to_the_conduction_bottom_of_the_other_spin_eV": 1.39, "hole_mass_mₑ": 16, "hole_masses_by_direction_mₑ": {"in the ab plane": 13, "along c": 26}, "hole_density_of_states_mass_mₑ": 8.4, "effective_density_of_valence_states_at_300_K_per_cm3": 6.1e+20, "distance_to_the_next_valence_band_of_its_spin_eV": 0.0, "distance_to_the_valence_top_of_the_other_spin_eV": 0.33}, "structure": {"cell": {"a": 6.231, "c": 7.3}, "sites": [["Rb", "1a", 0, 0, 0], ["Zn", "1d", "1/3", "2/3", 0.5], ["Ru", "1f", "2/3", "1/3", 0.5], ["Cl", "6l", 0.3716, 0.0104, 0.313]], "relaxed_in": "r²SCAN+rVV10", "starting_structure": "a calculated one from the Alexandria database"}, "ground_state": {"method": "r²SCAN+rVV10", "program": "dft", "energy_above_hull_meV_per_atom": 46, "magnetic_order": "ferromagnetic", "kind_of_order_is_decided_in_this_method": false}, "notes_on_the_results": {"notes": ["Electrons: 15.7 mₑ in the ab plane and 50 along c, with a harmonic mean of 20.3. Their density-of-states mass, that of one band with both spins which would hold as many carriers as all their valleys do, is 9.20 mₑ. At the edge's own wavevector, the next band of its spin lies 0.03 eV higher. Among the states within 0.1 eV of the edge, that vertical distance falls to zero. The other spin's edge lies about 1.39 eV higher.", "The gap of these bands, 0.58 eV, is well under HSE06's, 2.05, so their edges may be other states than the real ones, or have other shapes.", "The remaining notes are on the crystal's structure and ground state.", "A distortion to a lower symmetry shifts atoms by up to 0.08 Å, which is averaged out in the structure that is given.", "The ground state leaves out spin–orbit coupling, which is strong on Ru, and can change or remove the moments, and with them the order and any gap."], "on_the_method": {"known_error": "We have no test on magnets or on bands as narrow as its electrons' and holes', whose masses depend strongly on the functional, and whose real carriers often hop as small polarons."}}, "run_times": {"this_property": ["r²SCAN+rVV10 single point with band energies, 5 runs (18 atoms, 80 k-points, spin-polarised): from 58 s (bands at 1 k-point) to 5.5 min (bands at 320 k-points) on 16 vCPUs (Intel Xeon), summing to 14 min.", "BoltzTraP2, band interpolation and Boltzmann transport (18 atoms, 9 bands, 223 irreducible k-points): 5 s on 4 vCPUs (AMD EPYC).", "Together these used 3.8 vCPU-hours."]}}